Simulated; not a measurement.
{"formula": "YMg2Zn9", "space_group": "R-3m", "property": "orbital make-up of the electronic states", "method": {"name": "r²SCAN, with Löwdin's projections of the states", "program": "our DFT code", "known_error": "In our tests on 61 crystals, our DFT code and VASP agreed within 0.05 eV on a centre and 1 point on a share nine times in ten, but another choice of orbitals often changes a share by 10 to 60% of itself, and typically moves a centre by 0.1 eV, or by 0.3 for an early metal's d and 0.7 for a metal's p."}, "notes": ["Our DFT code projects the states on free atoms' orbitals, made orthogonal by Löwdin's method, and our own script averages over energy, so counts and shares are approximate.", "A shell's centre is the mean energy of the middle 80% of its filled states, over all its element's atoms, and its marks are the means around their 10% and 90% points. Its count includes its share of the bonds, so a formally empty shell has one too.", "In our tests against measurement (in arXiv:1505.05245 and arXiv:2007.11150), r²SCAN put the d states of Zn and Cd 1.6 to 3.2 eV too high.", "Energies are from the Fermi level, and states are counted down to −17 eV. A shell may have gaps between its marks, so its centre is a mean and needn't be a level. Weight in a distant band can pull a mark far out, and the centre too.", "Densities of states are of both spins, and are converged to about 5%, except beside narrow peaks and in dips. Those at the Fermi level are averaged over about 0.1 eV, so beside a steep edge they take in its tail.", "The d shell of Y is wide enough to take in part of the neighbours' states, so its weight in the filled states and at the Fermi level can be too high."], "caution": "Some of these results are doubtful; see the notes after them.", "structure": {"cell": {"a": 5.207, "c": 24.955}, "sites": [["Y", "3a", 0, 0, 0], ["Mg", "6c", 0, 0, 0.1414], ["Zn", "3b", 0, 0, 0.5], ["Zn", "6c", 0, 0, 0.3333], ["Zn", "18h", 0.1645, 0.8355, 0.2485]], "relaxed_in": "r²SCAN", "starting_structure": "a calculated one from the Alexandria database"}, "values": {"filled_shells": {"Y 4d": {"electrons_per_atom": 3.0, "centre_eV": -2.45, "lower_mark_eV": -7.1, "upper_mark_eV": -0.3}, "Zn 3d": {"electrons_per_atom": 10.0, "centre_eV": -7.92, "lower_mark_eV": -8.5, "upper_mark_eV": -7.4}}, "states_at_the_fermi_level_per_eV_per_atom": 0.34, "mean_states_per_eV_per_atom_in_ranges_from_the_fermi_level": {"−1.5 to 0 eV": 0.3, "−0.3 to 0 eV": 0.34, "0 to 0.3 eV": 0.26, "0 to 1.5 eV": 0.34}, "shares_at_the_fermi_level_percent": {"Y 4d": 25, "Zn 3d": 2, "the rest": 73}, "states_at_the_fermi_level_per_eV_per_atom_of_its_element": {"Y 4d": 1.04, "Zn 3d": 0.009}}, "ground_state": {"method": "r²SCAN", "program": "our DFT code", "energy_above_hull_meV_per_atom": 11, "magnetic_order": "none"}, "notes_on_the_results": {"notes": ["Within 1.5 eV of the Fermi level the density of states, per eV and atom and averaged over about 0.1 eV, is highest (0.47) at +1.05 eV. Within 1.5 eV of the Fermi level it is lowest (0.21) at −0.90 eV.", "The rest of the states lies in shells that aren't named, such as most elements' outer s, or in no orbital, as between the atoms. At the Fermi level it is so large that the named shells are a poor description. Most metals' empty p shells aren't projected on, so their neighbours' counts and shares take in part of that weight."]}, "run_times": {"this_property": ["Our DFT code, r²SCAN single point with density of states (12 atoms, 8×8×8 k-mesh, 15×15×15 k-mesh for the density of states): 26 s on 16 vCPUs (AMD EPYC)."]}}